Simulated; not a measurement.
{"formula": "Sr3Co2CmO8", "space_group": "Cm", "property": "orbital make-up of the electronic states", "method": {"name": "r²SCAN+U (U = 2.3 eV on Co), with Löwdin's projections of the states", "program": "our DFT code", "known_error": "In our tests on eleven compounds of Cr to Ni, VASP's U, which acts on other orbitals than our DFT code's, gave the d states 1 to 9 points more of the valence edge, in one made the lowest empty state another band's, and moved the d states' centre up by up to 0.4 eV and the anion's p down by up to 0.6 in the five where those were compared, while another choice of orbitals often changes a share by 10 to 60% of itself."}, "notes": ["Our DFT code projects the states on free atoms' orbitals, made orthogonal by Löwdin's method, and our own script averages over energy, so counts and shares are approximate.", "A shell's centre is the mean energy of the middle 80% of its filled states, over all its element's atoms, and its marks are the means around their 10% and 90% points. Its count includes its share of the bonds, so a formally empty shell has one too.", "What a shell has below the lowest energy that is counted, as in the 2s bands of N, O and F, is left out, so its count can be short.", "Energies are from the Fermi level, and states are counted down to −12 eV. A shell may have gaps between its marks, so its centre is a mean and needn't be a level. Weight in a distant band can pull a mark far out, and the centre too.", "The U lowers the filled states of the shell that it acts on and raises the empty ones, so these figures depend on its size.", "In reality the 5f states of Cm are much changed by spin–orbit coupling and by correlation, which are left out, so their figures are only a rough guide.", "Densities of states are of both spins, and are converged to about 5%, except beside narrow peaks and in dips. Those at the Fermi level are averaged over about 0.1 eV, so beside a steep edge they take in its tail.", "The rest of the states lies in shells that aren't named, such as most elements' outer s, or in no orbital, as between the atoms. Most metals' empty p shells aren't projected on, so their neighbours' counts and shares take in part of that weight.", "The empty d shell of Sr is projected on for the shares, and not for the counts.", "The d shells of Sr and Cm are wide enough to take in part of the neighbours' states, so their weight in the filled states and at the Fermi level can be too high.", "The remaining notes are on the crystal's structure and ground state.", "Nearly all the compounds of Cm from which the hull is built are copies of like elements' compounds, so a missing competing phase is likelier than usual.", "r²SCAN+U can choose the wrong magnetic order, or give one to a crystal that really has none.", "With a U, an order of the d orbitals can distort a crystal far more than it really does."], "caution": "The crystal's structure or ground state is in some doubt; see the notes after the results.", "values": {"filled_shells": {"Co 3d": {"electrons_per_atom": 7.0, "centre_eV": -3.76, "lower_mark_eV": -6.0, "upper_mark_eV": -0.9}, "Cm 6d": {"electrons_per_atom": 1.2, "centre_eV": -2.88, "lower_mark_eV": -5.2, "upper_mark_eV": -1.2}, "Cm 5f": {"electrons_per_atom": 7.1, "centre_eV": -1.4, "lower_mark_eV": -2.4, "upper_mark_eV": -0.7}, "O 2p": {"electrons_per_atom": 5.1, "centre_eV": -2.58, "lower_mark_eV": -5.2, "upper_mark_eV": -0.9}}, "states_at_the_fermi_level_per_eV_per_atom": 0.056, "mean_states_per_eV_per_atom_in_ranges_from_the_fermi_level": {"−1.5 to 0 eV": 0.9, "−0.3 to 0 eV": 0.06, "0 to 0.3 eV": 0.062, "0 to 1.5 eV": 0.087}, "shares_at_the_fermi_level_percent": {"O 2p": 56, "Co 3d": 33, "Cm 5f": 3, "Sr 4d": 1, "Cm 6d": 1, "the rest": 6}, "states_at_the_fermi_level_per_eV_per_atom_of_its_element": {"Sr 4d": 0.003, "Co 3d": 0.13, "Cm 6d": 0.005, "Cm 5f": 0.026, "O 2p": 0.054}}, "structure": {"cell": {"a": 12.217, "b": 5.383, "c": 5.416, "beta": 90.1}, "sites": [["Sr", "2a", 0, 0, 0], ["Sr", "2a", 0.2123, 0, 0.5012], ["Sr", "2a", 0.4963, 0, 0.5061], ["Co", "2a", 0.3578, 0, 0.0011], ["Co", "2a", 0.8569, 0, 0.5023], ["Cm", "2a", 0.7192, 0, 0.0177], ["O", "2a", 0.0122, 0, 0.5126], ["O", "2a", 0.1987, 0, 0.0118], ["O", "2a", 0.5256, 0, 0.9928], ["O", "2a", 0.6966, 0, 0.4748], ["O", "4b", 0.3471, 0.2568, 0.7595], ["O", "4b", 0.3561, 0.2538, 0.247]], "relaxed_in": "r²SCAN+U (U = 2.3 eV on Co)", "starting_structure": "a guess, made by putting other elements into another crystal's structure, with its cell estimated from like compounds, by learned potentials and a fit to DFT's volumes"}, "ground_state": {"method": "r²SCAN+U", "program": "our DFT code", "energy_above_hull_meV_per_atom": 19, "magnetic_order": "ferromagnetic"}, "notes_on_the_results": {"notes": ["Within 1.5 eV of the Fermi level the density of states, per eV and atom and averaged over about 0.1 eV, is highest (1.51) at −1.15 eV. It stays above half of that from −2.68 to −0.53 eV, which reaches beyond those 1.5 eV. Within 1.5 eV of the Fermi level it is lowest (0.033) at +1.00 eV.", "The remaining notes are on the crystal's structure and ground state.", "The crystal's relaxation began in space group Amm2 with 14 atoms in the primitive cell, and didn't keep that symmetry.", "Two compounds that might be among its lowest competing phases, Co₃Cm₄O₁₀ (structure by analogy, space group P2_1/c, with 68 atoms in its primitive cell) and SrCo₂Cm₂O₇ (structure by analogy, space group P4_2/mnm, with 48 atoms in its primitive cell), went uncalculated, so the energy above the hull may be too low.", "The electrons with a U may settle in several states, and this is the lowest that a search found in this cell.", "The crystal comes out as a metal with its U, which suits insulators: a U favours moments, and an order of charges or orbitals that would open a gap can be missed.", "Spin–orbit coupling takes the ground state's density of states at the Fermi level from 0.06 to 0.08 per eV per atom."]}, "run_times": {"this_property": ["Our DFT code, r²SCAN+U single point with density of states, 2 runs (14 atoms, 7×7×7 k-mesh, 2,028-point k-mesh for the density of states, spin-polarised): 5.2 to 8.5 min each on 16 vCPUs (Intel Xeon).", "Of these, the runs added for the analysis of the shells (methods run: r²SCAN+U) used 2.3 vCPU-hours.", "Of these, the runs added for the analysis of the Fermi level (methods run: r²SCAN+U) used 83 vCPU-minutes.", "A calculation may also rest on runs that weren't added for it."]}}